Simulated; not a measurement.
{"formula": "Rb2U2O7", "space_group": "P2_1/c", "property": "electric field gradients and quadrupole couplings", "method": {"name": "r²SCAN", "program": "dft", "known_error": "In our tests on 74 crystals, 83 quadrupole couplings of various elements lay typically 10% from the measured ones, and within 25% four times in five, though small ones can be far off."}, "notes": ["The gradients are for atoms at rest. Vzz is the tensor's principal value of largest size. A coupling is the size of eQVzz/h, for the isotope's tabulated quadrupole moment Q (Stone, IAEA, INDC(NDS)-0833, 2021). A site's number counts its element's sites in the structure's order. The gradients are calculated with harder PAW data than usual, which can change the gradients at elements other than U by about a tenth.", "Spin–orbit coupling is left out, which can move the gradients at and beside U. In our tests it moved some heavy elements' by next to nothing, and Bi's in Bi₂Se₃ by over half.", "The remaining notes are on the crystal's structure and ground state.", "A real form can lie above another if it is made at high pressure or temperature. DFT can also misrank two forms, as r²SCAN puts rutile above anatase, and hcp Co above bcc.", "Where empty 5f levels set the gap, that in r²SCAN can be far narrower than a hybrid functional's, and we haven't tested it against measurement.", "With spin–orbit coupling a gap in r²SCAN is usually too narrow, so it needn't be nearer the real one than the gap without."], "values": {"sites": {"Rb": {"Vzz_1e21_V_per_m2": -3.73, "asymmetry": 0.55, "isotope": "87Rb", "quadrupole_coupling_size_MHz": 12.0, "highest_NQR_line_MHz": 6.31}, "U": {"Vzz_1e21_V_per_m2": -63.2, "asymmetry": 0.66, "Vzz_axis": "at 89° to its shortest bond (to O)"}, "O1": {"Vzz_1e21_V_per_m2": -3.9, "asymmetry": 0.73, "isotope": "17O", "quadrupole_coupling_size_MHz": 2.42, "highest_NQR_line_MHz": 0.669}, "O2": {"Vzz_1e21_V_per_m2": -4.41, "asymmetry": 0.08, "isotope": "17O", "quadrupole_coupling_size_MHz": 2.73, "highest_NQR_line_MHz": 0.817}, "O3": {"Vzz_1e21_V_per_m2": 1.74, "asymmetry": 0.48, "isotope": "17O", "quadrupole_coupling_size_MHz": 1.08, "highest_NQR_line_MHz": 0.311}, "O4": {"Vzz_1e21_V_per_m2": 1.7, "asymmetry": 0.57, "isotope": "17O", "quadrupole_coupling_size_MHz": 1.05, "highest_NQR_line_MHz": 0.298}}}, "structure": {"cell": {"a": 7.382, "b": 8.045, "c": 6.99, "beta": 108.72}, "sites": [["Rb", "4e", 0.4932, 0.1195, 0.2268], ["U", "4e", 0.0067, 0.6217, 0.7776], ["O", "2a", 0, 0, 0], ["O", "4e", 0.0153, 0.6387, 0.1092], ["O", "4e", 0.2587, 0.1371, 0.8087], ["O", "4e", 0.2729, 0.6193, 0.8665]], "relaxed_in": "r²SCAN", "starting_structure": "a measured one from the Crystallography Open Database"}, "ground_state": {"method": "r²SCAN", "program": "dft", "energy_above_hull_meV_per_atom": 12, "magnetic_order": "none"}, "notes_on_the_results": {"notes": ["The remaining notes are on the crystal's structure and ground state.", "The crystal lies 12 meV per atom above another structure of this formula, one built by analogy with a form of Ba₂U₂O₇, in space group Imma."]}, "run_times": {"this_property": ["r²SCAN single point with electric field gradients (22 atoms, 120 k-points, 800 eV cutoff): 59 s on 16 vCPUs (AMD EPYC)."]}}